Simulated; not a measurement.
{"formula": "Ca2AlRuO6", "space_group": "P4/mmm", "property": "Mössbauer parameters", "of": {"nucleus": "99Ru"}, "method": {"name": "r²SCAN", "program": "dft", "known_error": "In our tests its isomer shifts missed 11 measured ones by 0.06 mm/s on average, of a range of 1.9."}, "notes": ["The parameters are for atoms at rest. Velocities are for the γ ray of 89.4 keV. The coupling is eQVzz, for the excited level's tabulated quadrupole moment Q of +231 mb (Stone, IAEA, INDC(NDS)-0833, 2021).", "The hyperfine field rests on the calculated magnetic order, leaves out its orbital and dipolar parts, which can be as large, and isn't given as a value. In our tests on two oxides, with parallel spins, it was 0.9 and 2.9 times the measured one.", "The isomer shift is against Ru metal, from the density at the nucleus by a straight line that is fitted to the measured shifts of 11 sites. Four of those are complex ions, which we calculated in salts of our own choice. We haven't compared this nucleus's calculated couplings with measured ones.", "The gradients are those of the magnetic state, whose order, uneven filling of the orbitals or slight distortion can give a site a gradient or an asymmetry that the structure's symmetry forbids.", "The gradient at Ru depends on how its open d shell is filled, which spin–orbit coupling, left out here, can change. In our tests on four salts of Fe with nearly degenerate d orbitals, the splittings were mostly 1.6 to 3 times too large.", "The remaining notes are on the crystal's structure and ground state.", "r²SCAN can choose the wrong magnetic order, or give one to a crystal that really has none."], "caution": "The crystal's structure or ground state is in some doubt; see the notes after the results.", "values": {"sites": {"Ru": {"isomer_shift_mm_per_s": 0.1, "quadrupole_coupling_mm_per_s": 0.49, "Vzz_1e21_V_per_m2": 6.35, "asymmetry": 0, "Vzz_axis": "along c (towards a neighbouring O)", "contact_hyperfine_field_T": null}}}, "structure": {"cell": {"a": 5.359, "c": 3.788}, "sites": [["Ca", "2e", 0, 0.5, 0.5], ["Al", "1a", 0, 0, 0], ["Ru", "1c", 0.5, 0.5, 0], ["O", "1b", 0, 0, 0.5], ["O", "1d", 0.5, 0.5, 0.5], ["O", "4j", 0.2479, 0.2479, 0]], "relaxed_in": "r²SCAN", "starting_structure": "a calculated one from the Alexandria database"}, "ground_state": {"method": "r²SCAN", "program": "dft", "energy_above_hull_meV_per_atom": 60, "magnetic_order": "antiferromagnetic"}, "notes_on_the_results": {"notes": ["At Ru the calculation gives a contact hyperfine field of size 43.5 T.", "By Löwdin's projections, Ru's d orbitals hold 6.01 electrons, and dxy + dx²−y² − (dxz + dyz)/2 − dz² is +0.05, with z along the axis of Vzz. These counts move charge from anions to cations, so they compare only between sites with like neighbours, and to about 0.03 electron. A positive imbalance makes Vzz more positive, but uneven p orbitals, which aren't counted, often outweigh it.", "The remaining notes are on the crystal's structure and ground state.", "Without a U, the gap in r²SCAN of a compound with moments on an open d shell can be several times too narrow.", "The ground state leaves out spin–orbit coupling, which is strong on Ru, and can change or remove the moments, and with them the order and any gap."]}, "run_times": {"this_property": ["r²SCAN single point with electric field gradients (20 atoms, 192 k-points, spin-polarised): 20 s on 16 vCPUs (Intel Xeon).", "r²SCAN single point (20 atoms, 192 k-points, spin-polarised): 13 s on 16 vCPUs (Intel Xeon).", "Together these used 8.8 vCPU-minutes."]}}